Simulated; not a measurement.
{"title": "Surface group's replacement, on amorphous Si₂N₂O with 1.7 NH₂, 3.4 OH and 3.4 NH per nm²: HCOOH replaces a surface NH₂ with O₂CH, releasing NH₃", "sort": "surface group's replacement", "process": "Steps of this sort occur in a surface's treatment before or during atomic layer deposition. These molecules and this surface are one of many combinations that were calculated for comparison, and need not be a working process.", "equation": "NH₂* + HCOOH → O₂CH* + NH₃", "notation": "A star marks what is bound to the surface.", "surface": "amorphous Si₂N₂O with 1.7 NH₂, 3.4 OH and 3.4 NH per nm²", "molecules": ["HCOOH, formic acid", "NH₃, ammonia"], "series": [{"series": "on several surfaces: HCOOH replaces a surface NH₂ with O₂CH, releasing NH₃", "what_changes": "the surface", "here": "amorphous Si₂N₂O with 1.7 NH₂, 3.4 OH and 3.4 NH per nm²"}, {"series": "on amorphous Si₂N₂O with 1.7 NH₂, 3.4 OH and 3.4 NH per nm²: HY replaces a surface NH₂ with Y, releasing NH₃", "what_changes": "the molecule HY", "here": "HCOOH"}], "method": {"slab": "The slab was cut from a glass that learned NEP potentials quenched from the melt, and that r²SCAN+rVV10 relaxed to zero stress. Its lower part is held, and the cut bonds there are capped with H. The learned PET-MAD-S 1.6 annealed both the glass and the slab's top, and r²SCAN+rVV10 then chose among several forms. This is one patch of 1.2 nm² of one glass, whose sites differ from each other and from other patches'. Its top has tetrahedra that share an edge, which may be unusually reactive. For this record DFT relaxed all but the 43 held atoms of the slab's 115 (Si₃₅N₃₈H₂₄O₁₈), in a periodic cell of 10.92 by 10.79 Å at 90° (1.18 nm²) that is 25 Å high. Any DFT that went into making the slab beforehand, as for its lattice constants, was done in our DFT code, another plane-wave PAW code.", "dft": "Plane-wave PAW DFT in VASP 6.6.1, with a cutoff of 500 eV, the Γ point alone, Gaussian smearing of 0.01 eV and a dipole correction. Each gas is one molecule in a box, at the same cutoff. The PAW datasets are VASP's C_GW_new, H_GW, N_GW_new, O_GW_new and Si, whose projectors are applied in real space on slabs. Structures were converged on r²SCAN+rVV10's own forces, to 0.03 eV/Å unless a doubt says otherwise, by our optimiser, in which a learned potential only chooses the next point, or for some of this step's minima by a preconditioned L-BFGS on DFT's forces alone. Each energy is then a single point from a fresh start, with its total moment held at a whole number. Where a closed shell on a slab had orbitals that polarise easily, or a narrow gap, a start with opposed moments was tried too, and a triplet if that won, if the gap was narrow or, in r²SCAN+rVV10, if one atom had filled and empty levels close together. A molecule with a small gap was tried at other total moments. Other methods began from r²SCAN+rVV10's moments, and on a slab kept an open shell's total. The lowest state is given, and that search can miss a lower one. The values in HSE06-D3(BJ), rev-vdW-DF2 and RPBE are such single points on r²SCAN+rVV10's structures, and not those methods' own minima or saddles. RPBE has no dispersion term, so can put a state that dispersion binds, as it does a large adsorbed molecule, far too high. Short launches in RPBE start each run, seed its spins, and print the charges of r²SCAN+rVV10's orbitals, which they then hold still. Their energies and forces, of which VASP can warn, aren't used.", "search": "Paths were searched with the potential PET-MAD (PET-MAD-S 1.6, learned from r²SCAN without spin), with D3(BJ) added. From 4 choices of reacting atoms it relaxed 224 poses with the bonds half made, tried to climb from 32 of them to saddles, and drove the bonds from 20 other starts, and found 23 paths, repeats included. The choices were of these sorts: in place of an NH₂ bonded to one Si, with the molecule's hydrogen going straight to the NH₂; in place of an NH₂ bonded to one Si, with the acid's other oxygen binding. A second learned potential made 144 further searches for saddles and relaxed 200 poses of the adsorbed gas. 7 of the lowest paths were then tried in DFT. The record gives one that runs downhill from the gas if there is one, and otherwise the lowest, preferring those without side reactions. Each saddle has a negative curvature in DFT, and was followed down on both sides. A lower path, or another reaction altogether, may exist. Any barrier between the gas and the path's start wasn't searched for in DFT.", "zero_point_terms": "They are harmonic, from the vibrations of 13 atoms at and around the reacting bonds, with all the others held. Each is for r²SCAN+rVV10's own states, and needn't suit a method whose value is between others. DFT's are from central differences of 0.03 Å, which soften the turning of an X–H, so that a free H₂'s or HF's reads up to about 200i cm⁻¹. "}, "known_errors": ["This sort of step hasn't been checked against measurements. Where 17 of our saddles' energies from the gas were set against experiments, mostly for small molecules on silicon and metals, r²SCAN+rVV10 was off by 0.38 eV on average (70% of their mean size), and too low in 16. On the same structures the error was 0.30 eV (55%) in rev-vdW-DF2, 0.28 eV (51%) in RPBE. These checks, and any counts of repeated searches, are from calculations in our DFT code, another code. On our DFT code's structures for 81 cases, VASP's barriers and energies differed from that code's by a mean 0.016 eV in r²SCAN+rVV10 (1.4% of their mean size), by 0.009 eV or less in HSE06-D3(BJ) and RPBE (under 1%), and by 0.031 eV in rev-vdW-DF2 (3%). In the 38 quickest of 64 cases that were repeated whole, r²SCAN+rVV10's values differed by a median 0.013 eV (1%). But three of those searches ended with another path or site, and had values up to fourfold, or 1.5 eV, apart.", "In 97 random steps of this kind, searched with one potential, a second search with twice the tries found a path more than 0.1 eV lower, or one with no barrier, in 16, where barriers averaged 0.9 eV. Three slower ones hadn't ended, and neither search can find a mechanism that wasn't among its routes.", "In our DFT code, a finer k-mesh moved barriers and reaction energies by under 0.01 eV on average (under 1%), and by 0.17 eV at most.", "Energies are electronic ones, extrapolated to no smearing, with no zero-point, thermal or entropy terms and no spin–orbit coupling. They hold for this slab and coverage, and the slab's size wasn't varied for this case."], "reacting_bonds": {"site_and_mechanism": "in place of an NH₂ bonded to one Si, with the acid's other oxygen binding", "bonds_to_form": ["H119–N106", "Si76–O118"], "bonds_to_break": ["O116–H119"], "bonds_free_to_break_or_stay": ["Si76–N106"]}, "outcome": "Two saddles were found on the path.", "values": [{"quantity": "barrier", "definition": "The energy of saddle 2 less that of the adsorbed complex. It's the path's largest rise from a minimum to a later saddle. The path itself starts 0.16 eV above the latter, and no barrier between those two was calculated.", "eV": {"r²SCAN+rVV10": 0.69, "HSE06-D3(BJ)": 0.8, "rev-vdW-DF2": 0.79, "RPBE": 0.97}, "agreement": "The slab's 3 methods with dispersion span 0.11 eV, or 16% of r²SCAN+rVV10's value.", "zero_point_term_to_add_eV": {"r²SCAN+rVV10": 0.03}}, {"quantity": "saddle's energy from the gas", "definition": "The energy of saddle 2 less that of the reactants apart. It's negative where the saddle lies below the gas's level.", "eV": {"r²SCAN+rVV10": -0.3, "HSE06-D3(BJ)": -0.14, "rev-vdW-DF2": -0.13, "RPBE": 0.69}, "agreement": "The slab's 3 methods with dispersion agree on the sign, and span 0.17 eV, or 57% of r²SCAN+rVV10's value. RPBE, without dispersion, has the opposite sign to r²SCAN+rVV10.", "zero_point_term_to_add_eV": {"r²SCAN+rVV10": 0.05}}, {"quantity": "reverse barrier", "definition": "The energy of saddle 2 less that of the path's end. It's the largest such rise on the way back from the path's end.", "eV": {"r²SCAN+rVV10": 0.43, "HSE06-D3(BJ)": 0.56, "rev-vdW-DF2": 0.51, "RPBE": 0.81}, "agreement": "The slab's 3 methods with dispersion span 0.13 eV, or 30% of r²SCAN+rVV10's value.", "zero_point_term_to_add_eV": {"r²SCAN+rVV10": 0.01}}, {"quantity": "adsorption energy", "definition": "The energy of the adsorbed complex less that of the reactants apart. It's negative where the gas binds, before it reacts. Places near the reacting sites were searched, and DFT also began from the lowest pose of a separate search over the whole face.", "eV": {"r²SCAN+rVV10": -0.99, "HSE06-D3(BJ)": -0.95, "rev-vdW-DF2": -0.92, "RPBE": -0.28}, "agreement": "The slab's 3 methods with dispersion agree on the sign, and span 0.07 eV, or 7% of r²SCAN+rVV10's value. RPBE, without dispersion, has the same sign as r²SCAN+rVV10.", "zero_point_term_to_add_eV": {"r²SCAN+rVV10": 0.02}}, {"quantity": "reaction energy", "definition": "The energy of the products apart less that of the reactants apart. It's negative where the step releases energy. The surface after was relaxed from this path's end, and may not be in its lowest form.", "eV": {"r²SCAN+rVV10": -0.32, "HSE06-D3(BJ)": -0.27, "rev-vdW-DF2": -0.25, "RPBE": 0.0}, "agreement": "The slab's 3 methods with dispersion agree on the sign, and span 0.07 eV, or 22% of r²SCAN+rVV10's value.", "zero_point_term_to_add_eV": {"r²SCAN+rVV10": -0.03}}, {"quantity": "reaction energy to the lowest product found", "definition": "The same equation's energy, to the lowest product of a separate search over sites and conformers, which a learned potential proposed and DFT relaxed. No path to that product was calculated. This case's series take this value. Its route or site, before it relaxed: in place of an NH₂ bonded to one Si, with the molecule's hydrogen going straight to the NH₂. In it Si84 is bonded to O78, O74, N77 and O116; O116 is bonded to C117 and Si84.", "eV": {"r²SCAN+rVV10": -0.6, "HSE06-D3(BJ)": -0.55, "rev-vdW-DF2": -0.52, "RPBE": -0.3}, "agreement": "The slab's 3 methods with dispersion agree on the sign, and span 0.08 eV, or 13% of r²SCAN+rVV10's value. RPBE, without dispersion, has the same sign as r²SCAN+rVV10."}, {"quantity": "reaction energy before anything leaves", "definition": "The energy of the path's end less that of the reactants apart.", "eV": {"r²SCAN+rVV10": -0.73, "HSE06-D3(BJ)": -0.7, "rev-vdW-DF2": -0.64, "RPBE": -0.12}, "agreement": "The slab's 3 methods with dispersion agree on the sign, and span 0.09 eV, or 12% of r²SCAN+rVV10's value. RPBE, without dispersion, has the same sign as r²SCAN+rVV10.", "zero_point_term_to_add_eV": {"r²SCAN+rVV10": 0.04}}, {"quantity": "desorption energy of what leaves", "definition": "The energy of the products apart less that of the path's end. It includes the surface's relaxation afterwards, and no barrier to it was searched for.", "eV": {"r²SCAN+rVV10": 0.41, "HSE06-D3(BJ)": 0.43, "rev-vdW-DF2": 0.4, "RPBE": 0.13}, "agreement": "The slab's 3 methods with dispersion agree on the sign, and span 0.03 eV, or 7% of r²SCAN+rVV10's value. RPBE, without dispersion, has the same sign as r²SCAN+rVV10.", "zero_point_term_to_add_eV": {"r²SCAN+rVV10": -0.08}}], "rate_constants": {"about": "log₁₀ of rates in s⁻¹ over one saddle at one site, by harmonic transition-state theory. Each takes its method's energies, and r²SCAN+rVV10's quantum vibrations of the atoms that the zero-point terms cover, with those under 50 cm⁻¹ raised to that. The spread is that of the methods with dispersion. It isn't the whole error, since tunnelling, other paths, anharmonic motion and the other atoms' entropy are left out. None is given where a barrier is too low for the theory, or from a molecule that the method binds by under 3kT. They haven't been checked against measurements, and aren't rates of growth or etching.", "tables": [{"of": "From the gas over saddle 2. It's for a free site and an ideal gas at 1 Torr, and holds while adsorbed molecules mostly desorb again. None is given where they would mostly fill the site.", "rates": [{"celsius": 200, "log10_per_second": {"r²SCAN+rVV10": 3.3, "HSE06-D3(BJ)": 1.7, "rev-vdW-DF2": 1.6, "RPBE": -7.2}, "spread_in_decades": 1.7}, {"celsius": 300, "log10_per_second": {"r²SCAN+rVV10": 3.0, "HSE06-D3(BJ)": 1.6, "rev-vdW-DF2": 1.5, "RPBE": -5.7}, "spread_in_decades": 1.5}, {"celsius": 400, "log10_per_second": {"r²SCAN+rVV10": 2.7, "HSE06-D3(BJ)": 1.6, "rev-vdW-DF2": 1.5, "RPBE": -4.7}, "spread_in_decades": 1.2}]}, {"of": "From the adsorbed complex over saddle 2. The molecule can desorb instead, so this doesn't rank gases by how readily they react.", "rates": [{"celsius": 100, "log10_per_second": {"r²SCAN+rVV10": 2.8, "HSE06-D3(BJ)": 1.2, "rev-vdW-DF2": 1.4, "RPBE": -1.1}, "spread_in_decades": 1.6}, {"celsius": 200, "log10_per_second": {"r²SCAN+rVV10": 4.9, "HSE06-D3(BJ)": 3.7, "rev-vdW-DF2": 3.8, "RPBE": 1.9}, "spread_in_decades": 1.2}, {"celsius": 300, "log10_per_second": {"r²SCAN+rVV10": 6.3, "HSE06-D3(BJ)": 5.3, "rev-vdW-DF2": 5.4, "RPBE": 3.8}, "spread_in_decades": 1.0}, {"celsius": 400, "log10_per_second": {"r²SCAN+rVV10": 7.3, "HSE06-D3(BJ)": 6.4, "rev-vdW-DF2": 6.5, "RPBE": 5.1}, "spread_in_decades": 0.9}]}, {"of": "Backwards from the path's end over saddle 2. The molecule can desorb instead, so this doesn't rank gases by how readily they react.", "rates": [{"celsius": 100, "log10_per_second": {"r²SCAN+rVV10": 6.3, "HSE06-D3(BJ)": 4.5, "rev-vdW-DF2": 5.2, "RPBE": null}, "spread_in_decades": 1.8}, {"celsius": 200, "log10_per_second": {"r²SCAN+rVV10": 7.5, "HSE06-D3(BJ)": 6.1, "rev-vdW-DF2": 6.6, "RPBE": null}, "spread_in_decades": 1.4}, {"celsius": 300, "log10_per_second": {"r²SCAN+rVV10": 8.3, "HSE06-D3(BJ)": 7.2, "rev-vdW-DF2": 7.6, "RPBE": null}, "spread_in_decades": 1.1}, {"celsius": 400, "log10_per_second": {"r²SCAN+rVV10": 8.9, "HSE06-D3(BJ)": 7.9, "rev-vdW-DF2": 8.3, "RPBE": null}, "spread_in_decades": 1.0}]}]}, "notes": ["Where two minima follow each other on the path, the saddle between them wasn't located. They can differ in conformation or in bonding.", "HSE06-D3(BJ)'s exact exchange is on VASP's coarser grid (PRECFOCK = Fast). "], "states": {"about": "All of these are r²SCAN+rVV10's, unless a key names another method. An atom's number is its place in the cell, and a bonded neighbour is any atom within about 1.3 times the sum of the covalent radii, which at a saddle can be a mere contact. Energies count from the surface before the step, with any arriving gas far away. An imaginary wavenumber is from DFT's curvature along a direction that the optimiser's model gave, so its size is roughly a lower limit. Stiff vibrations are the harmonic ones above 1300 cm⁻¹, of the atoms around the reacting bonds alone. A slab's gap and edges are those of the whole thin slab at its k-points, surface states and underside included, so they aren't the material's own. Where a molecule has no bound empty level, its LUMO is a state of its box. The dipole is the whole cell's, and is positive where its positive end is on top. Bader's charges are left out where their basins were doubtful, and on a slab with covalent bonds between like atoms, where their signs can mislead. Hirshfeld's are on another scale, and are usually several times smaller. ", "in_order": [{"state": "the surface before the step", "is": "a minimum", "lengths_Å": {"Si76–N106": 1.7}, "stiff_vibrations_per_cm": [1577, 3510, 3598], "bonded_neighbours_Å": {"Si76": "O78 1.63, N106 1.70, N61 1.77, N70 1.77, Si57 2.39", "N106": "H107 1.01, H108 1.01, Si76 1.70"}, "hirshfeld_charges_e": {"Si76": 0.52, "N106": -0.29}, "gap_eV": {"r²SCAN+rVV10": 4.44, "HSE06-D3(BJ)": 5.2}, "band_edges_from_the_vacuum_eV": {"r²SCAN+rVV10": {"highest_filled": -5.59, "lowest_empty": -1.15}, "HSE06-D3(BJ)": {"highest_filled": -6.25, "lowest_empty": -1.06}}, "dipole_e_Å": -0.11}, {"state": "the arriving gas", "is": "a molecule of CH₂O₂", "lengths_Å": {"O116–H119": 0.97}, "stiff_vibrations_per_cm": [1392, 1813, 3029, 3675], "bonded_neighbours_Å": {"O116": "H119 0.97, C117 1.34", "O118": "C117 1.20", "H119": "O116 0.97"}, "hirshfeld_charges_e": {"O116": -0.17, "O118": -0.26, "H119": 0.18}, "homo_lumo_gap_eV": {"r²SCAN+rVV10": 6.05, "HSE06-D3(BJ)": 7.46}}, {"state": "the adsorbed complex", "is": "a minimum off the path, the lowest that was found with the gas whole, which may lie at another site", "energy_eV": -0.99, "lengths_Å": {"O116–H119": 1.05, "H119–N79": 1.59, "O118–H105": 1.81}, "stiff_vibrations_per_cm": [1397, 1464, 1553, 1696, 2296, 3015, 3528, 3624], "bonded_neighbours_Å": {"N79": "H98 1.03, Si62 1.73, Si75 1.73", "H105": "O104 0.98", "O116": "H119 1.05, C117 1.31", "O118": "C117 1.22", "H119": "O116 1.05"}, "hirshfeld_charges_e": {"N79": -0.29, "H105": 0.12, "O116": -0.15, "O118": -0.2, "H119": 0.11}, "gap_eV": {"r²SCAN+rVV10": 4.15, "HSE06-D3(BJ)": 5.28}, "dipole_e_Å": -0.19}, {"state": "the path's start", "is": "a minimum", "energy_eV": -0.83, "lengths_Å": {"H119–N106": 1.53, "Si76–O118": 3.58, "O116–H119": 1.07, "Si76–N106": 1.75}}, {"state": "saddle 1", "is": "a saddle", "energy_eV": -0.66, "lengths_Å": {"H119–N106": 1.07, "Si76–O118": 2.47, "O116–H119": 1.64, "Si76–N106": 1.83}, "angles_deg": {"O116–H119–N106": 158, "Si76–N106–H119": 107, "N106–Si76–O118": 76}, "bonded_neighbours_Å": {"Si76": "O78 1.61, N70 1.74, N61 1.79, N106 1.83, Si57 2.39", "O116": "C117 1.26", "O118": "C117 1.26", "H119": "N106 1.07"}, "hirshfeld_charges_e": {"Si76": 0.53, "N106": -0.13, "O116": -0.25, "O118": -0.23, "H119": 0.11}, "gap_eV": {"r²SCAN+rVV10": 4.45, "HSE06-D3(BJ)": 5.25}, "dipole_e_Å": -0.17}, {"state": "intermediate 1", "is": "a minimum", "energy_eV": -0.86, "lengths_Å": {"H119–N106": 1.03, "Si76–O118": 1.9, "O116–H119": 1.92, "Si76–N106": 1.88}}, {"state": "intermediate 2", "is": "a minimum", "energy_eV": -0.96, "lengths_Å": {"H119–N106": 1.03, "Si76–O118": 1.77, "O116–H119": 3.46, "Si76–N106": 1.96}}, {"state": "saddle 2", "is": "a saddle", "energy_eV": -0.3, "lengths_Å": {"H119–N106": 1.02, "Si76–O118": 1.69, "O116–H119": 3.78, "Si76–N106": 2.96}, "angles_deg": {"O116–H119–N106": 60, "Si76–N106–H119": 86, "N106–Si76–O118": 63}, "stiff_vibrations_per_cm": [1390, 1646, 1699, 1747, 3019, 3401, 3504, 3545], "bonded_neighbours_Å": {"Si76": "O78 1.62, O118 1.69, N70 1.76, N61 1.77, Si57 2.40", "O116": "C117 1.21", "O118": "C117 1.33, Si76 1.69", "H119": "N106 1.02"}, "hirshfeld_charges_e": {"Si76": 0.54, "N106": -0.27, "O116": -0.21, "O118": -0.17, "H119": 0.07}, "gap_eV": {"r²SCAN+rVV10": 4.01, "HSE06-D3(BJ)": 5.16}, "dipole_e_Å": -0.05}, {"state": "intermediate 3", "is": "a minimum", "energy_eV": -0.73, "lengths_Å": {"H119–N106": 1.01, "Si76–O118": 1.66, "O116–H119": 4.8, "Si76–N106": 5.23}}, {"state": "the path's end", "is": "a minimum", "energy_eV": -0.73, "lengths_Å": {"H119–N106": 1.02, "Si76–O118": 1.66, "O116–H119": 4.83, "Si76–N106": 5.23}, "stiff_vibrations_per_cm": [1429, 1659, 1685, 1750, 2994, 3417, 3519, 3557], "bonded_neighbours_Å": {"Si76": "O78 1.62, O118 1.66, N70 1.75, N61 1.75, Si57 2.38", "O116": "C117 1.20", "O118": "C117 1.35, Si76 1.66", "H119": "N106 1.02"}, "hirshfeld_charges_e": {"Si76": 0.54, "N106": -0.28, "O116": -0.18, "O118": -0.19, "H119": 0.08}, "gap_eV": {"r²SCAN+rVV10": 4.14, "HSE06-D3(BJ)": 5.24}, "dipole_e_Å": -0.12}, {"state": "the surface after the step", "is": "a minimum", "lengths_Å": {"Si76–O118": 1.67}, "stiff_vibrations_per_cm": [1396, 1770, 3048], "bonded_neighbours_Å": {"Si76": "O78 1.61, O118 1.67, N70 1.75, N61 1.75, Si57 2.37", "O116": "C117 1.20", "O118": "C117 1.34, Si76 1.67"}, "hirshfeld_charges_e": {"Si76": 0.54, "O116": -0.17, "O118": -0.18}, "gap_eV": {"r²SCAN+rVV10": 3.9, "HSE06-D3(BJ)": 5.08}, "band_edges_from_the_vacuum_eV": {"r²SCAN+rVV10": {"highest_filled": -5.7, "lowest_empty": -1.8}, "HSE06-D3(BJ)": {"highest_filled": -6.36, "lowest_empty": -1.28}}, "dipole_e_Å": -0.19}, {"state": "the leaving gas", "is": "a molecule of NH₃", "lengths_Å": {"H119–N106": 1.01}, "stiff_vibrations_per_cm": [1663, 1666, 3449, 3569, 3573], "bonded_neighbours_Å": {"H119": "N106 1.01"}, "hirshfeld_charges_e": {"N106": -0.3, "H119": 0.1}, "homo_lumo_gap_eV": {"r²SCAN+rVV10": 6.21, "HSE06-D3(BJ)": 6.76}}]}, "structures": {"about": "Positions in Å of the reacting groups and the atoms that hold them, with the vacuum along +z. The slab is periodic in its plane, so two bonded atoms may be printed a cell apart. The minima and saddles are r²SCAN+rVV10's."}, "run_times": ["search for the step's paths with the learned potential PET-MAD and D3(BJ) (120 atoms): 4,863 s on 16 vCPUs (Intel Xeon).", "first guesses at the step's saddles with the learned potential PET-MAD and D3(BJ) (120 atoms): 404 s on 16 vCPUs (AMD EPYC).", "searches for saddles and their ends with a learned potential, and not DFT, 3 runs (120 atoms): 29 to 410 s each on one shared H100.", "turning groups about their bonds, with no energies: 4 s on 4 vCPUs (AMD EPYC).", "relaxations with a learned potential, and not DFT, 2 runs (116 to 120 atoms): 27 to 62 s each on one shared H100.", "checks of the proposed structures with the learned potential PET-MAD and D3(BJ), 2 runs (120 atoms): 43 to 190 s each on 8 vCPUs (Intel Xeon).", "r²SCAN+rVV10 relaxation in VASP, with the learned potential PET-MAD choosing the steps, 10 runs (115 to 120 atoms): 180 to 375 s each on 32 vCPUs (AMD EPYC, Intel Xeon).", "r²SCAN+rVV10 single point in VASP, after a rough start in RPBE, 18 runs (115 to 120 atoms): 176 to 668 s each on 32 vCPUs (AMD EPYC, Intel Xeon).", "r²SCAN+rVV10 relaxation of a molecule in VASP, with the learned potential PET-MAD choosing the steps, 2 runs (4 to 5 atoms): 100 to 194 s each on 8 vCPUs (AMD EPYC).", "r²SCAN+rVV10 single point of a molecule in VASP, after a rough start in RPBE, 2 runs (4 to 5 atoms): 111 to 129 s each on 8 vCPUs (AMD EPYC).", "r²SCAN+rVV10 search for saddles and their ends in VASP, with the learned potential PET-MAD choosing the steps, 2 runs (120 atoms): 7,502 to 10,933 s each on 32 vCPUs (Intel Xeon).", "r²SCAN+rVV10 relaxation in VASP, by a preconditioned L-BFGS (120 atoms): 917 s on 32 vCPUs (Intel Xeon).", "search for the lowest product with the learned potential PET-MAD and D3(BJ) (120 atoms): 787 s on 16 vCPUs (AMD EPYC).", "rev-vdW-DF2 single point in VASP, after a rough start in RPBE, 7 runs (115 to 120 atoms): 120 to 305 s each on 16 vCPUs (AMD EPYC, Intel Xeon).", "RPBE single point in VASP, after a rough start in RPBE, 7 runs (115 to 120 atoms): 119 to 487 s each on 16 vCPUs (AMD EPYC, Intel Xeon).", "HSE06-D3(BJ) single point in VASP, after a rough start in RPBE, 7 runs (115 to 120 atoms): 245 to 848 s each on 32 vCPUs (AMD EPYC, Intel Xeon).", "rev-vdW-DF2 single point of a molecule in VASP, after a rough start in RPBE, 2 runs (4 to 5 atoms): 28 to 52 s each on 8 vCPUs (AMD EPYC, Intel Xeon).", "RPBE single point of a molecule in VASP, after a rough start in RPBE, 2 runs (4 to 5 atoms): 14 to 28 s each on 8 vCPUs (AMD EPYC, Intel Xeon).", "HSE06-D3(BJ) single point of a molecule in VASP, after a rough start in RPBE, 2 runs (4 to 5 atoms): 22 to 42 s each on 8 vCPUs (AMD EPYC, Intel Xeon).", "r²SCAN+rVV10 force constants by finite differences in VASP, 6 runs (115 to 120 atoms): 2,836 to 9,634 s each on 32 vCPUs (AMD EPYC, Intel Xeon).", "r²SCAN+rVV10 force constants by finite differences in VASP, 2 runs (4 to 5 atoms): 371 to 828 s each on 8 vCPUs (AMD EPYC, Intel Xeon)."]}